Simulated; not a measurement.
{"formula": "LaCo2P2", "space_group": "I4/mmm", "property": "surface energy and work function", "of": {"face": "(0 0 1)", "terminations": ["P, with 2 Co at 1.10 Å beneath it as cut", "La, with P at 1.65 Å beneath it as cut"]}, "method": {"name": "r²SCAN on a slab", "program": "dft", "known_error": "In our r²SCAN tests on four faces of Fe and Ni, work functions were 0.25 to 1.0 eV too low, and Fe's mean surface energy matched measurement; other magnets' are untested."}, "notes": ["Those differ slightly, which adds to the error of any difference between the runs, and can by itself fail a check.", "The slab was started in the crystal's magnetic order, and no other was tried at the face.", "The surface stress is rough: in our test on one face of a metal, it went from 0.8 to 1.9 N/m with the mesh and the thickness.", "The moments are sizes, for each element's outermost atoms, however deep those lie. Each is within a sphere whose radius is about 0.4 of its atom's shortest bond, so a change in that bond at the face changes the value by that alone.", "The cut breaks 27.6 La–Co (3.35 Å) and 27.6 La–P (3.16 Å) bonds per nm², for the two new faces together.", "The slab's two sides differ, so its energy and stress are their means, and any pair of numbers is in the order of the terminations.", "The slab is bare and stoichiometric. A learned potential (PET-OMat) chose its cut and starting positions, from which r²SCAN relaxed it, with its middle held. A reconstruction may have been missed, and no other thickness was tried.", "The remaining notes are on the crystal's structure and ground state.", "r²SCAN can give a metal moments that are too large, or that the real one lacks, and can choose the wrong order."], "caution": "The crystal's structure or ground state is in some doubt; see the notes after the results.", "values": {"mean_surface_energy_J_per_m2": 1.28, "work_function_eV": [5.03, 3.03], "mean_tensile_surface_stress_averaged_over_directions_N_per_m": 0.1, "outer_atoms_move_out_from_slab_middle_A": [{"P": -0.01}, {"La": -0.35}], "moment_within_spheres_of_topmost_atoms_μB": [{"Co": 0.57}, {"Co": 0.87}], "their_moment_within_spheres_in_the_crystal_μB": [{"Co": 0.7}, {"Co": 0.7}]}, "structure": {"cell": {"a": 3.806, "c": 11.009}, "sites": [["La", "2a", 0, 0, 0], ["Co", "4d", 0, 0.5, 0.25], ["P", "4e", 0, 0, 0.3503]], "relaxed_in": "r²SCAN", "starting_structure": "a calculated one from the Materials Project", "slab": {"atoms": 10, "thickness_A": 11.0, "surface_cell": {"a": 3.81, "b": 3.81, "gamma": 90.0}}}, "ground_state": {"method": "r²SCAN", "program": "dft", "energy_above_hull_meV_per_atom": 0, "magnetic_order": "antiferromagnetic", "kind_of_order_is_decided_in_this_method": false}, "notes_on_the_results": {"notes": ["Another cut of this face gives 1.23 J/m².", "The remaining notes are on the crystal's structure and ground state.", "Learned potentials relaxed some other structures of this formula and put them higher, and DFT didn't calculate them, so one may still be lower.", "The magnetic order is undecided, since the lowest states are too close to rank with confidence."]}, "run_times": {"this_property": ["The learned potential PET-OMat, first guess at the structure, which DFT may not use (10 atoms): 8 s on 4 vCPUs (Intel Xeon).", "The learned potential PET-OMat, screening and relaxations of candidate slabs, 3 runs (at most 96 atoms): from 44 s (1 face) to 2.9 min (12 faces) on 16 vCPUs, summing to 4.4 min.", "r²SCAN relaxation in a fixed cell, 2 runs (spin-polarised, cell with vacuum): 12 min (30 atoms, 40 k-points, 9 steps) and 18 min (40 atoms, 30 k-points, 8 steps) on 16 vCPUs (AMD EPYC).", "r²SCAN single point, 8 runs (spin-polarised): from 17 s (10 atoms, 1,350 k-points) to 67 s (40 atoms, 60 k-points, cell with vacuum) on 16 vCPUs (AMD EPYC), summing to 6.0 min.", "r²SCAN relaxation in a fixed cell, 2 runs (spin-polarised, cell with vacuum): 32 s (10 atoms, 100 k-points, 4 steps) and 62 s (20 atoms, 50 k-points, 5 steps) on 16 vCPUs (AMD EPYC).", "Together these used 11 vCPU-hours.", "These runs were for 4 cuts of its faces together."]}}